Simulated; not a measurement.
{"film": "Pt", "face": "Pt(111)", "precursor": "Pt(CH3)3Cp", "co_reactants": ["NH3"], "abbreviations": {"CpH": "cyclopentadiene, C5H6", "Cp": "cyclopentadienyl, C5H5"}, "about": "A calculated cycle of thermal atomic layer deposition (ALD), in growth on one face of the film itself, so it says nothing of nucleation on another material. Its values are calculated, and use a measurement only where they say so. The precursor and the process may never have been tried, and volatility wasn't calculated. * marks an adsorbed species, (g) a gas and (s) a solid. Formulas show which atoms are joined, and no multiple bonds.", "caveat": "In rev-vdW-DF2's tests of this slab with Cl, CO and an adatom, a finer k-mesh than the energies' moved an energy of adsorption by up to 0.02 eV (1.5%), a wider cell (where the site was the same) by 0.03 eV (1.7%), and more held layers by 0.04 eV (2.7%), where the percentages are of those energies' mean size.", "series": ["Thermal ALD on Pt(111) with NH3, in which the metal's precursor changes", "Thermal ALD on Pt(111) from Pt(CH3)3Cp, in which the co-reactant changes", "Thermal ALD from Pt(CH3)3Cp and NH3, in which the film or its face changes"], "conditions": "Pt(CH3)3Cp at 10 Pa for 2 s, then NH3 at 100 Pa for 10 s, each followed by 5 s in vacuum.", "method": {"slab": "The slab was cut from the crystal at rev-vdW-DF2's lattice (a = 3.954 Å), and is 6.8 Å thick, with its lowest 50% of atoms held.", "dft": "Plane-wave PAW DFT in our DFT code. Each adsorbed fragment and each step was calculated alone on a slab about 11 to 14 Å wide. Learned potentials proposed poses and paths, and rev-vdW-DF2 gave the structures and the adsorbates' harmonic vibrations. r²SCAN+rVV10, optB88-vdW and RPBE are single points on those. optB88-vdW is close kin to rev-vdW-DF2, so their agreement shows little. RPBE has no dispersion, and can leave a molecule unbound on those structures, which acts as a false barrier to its landing, so its kinetics means little for bulky precursors.", "network": "The steps were listed by rule: the loss of each ligand, the scissions of small fragments, chosen transfers of H and of ligands, and the ways to volatile products. A step outside that list may be faster. A metal complex or silane that any of our cycles doses is taken only in the pose in which it lands, even where a step makes it on the face. Some have a form that is lower by 0.2 to about 2 eV, so such a step can be far too slow. A larger ligand breaks down only by the one or two routes that a rough search with the learned potential PET-MAD found easiest, and takes H in one order. That choice matters: for one Ru precursor, adding other cycles' carbon fragments cut the growth 7 to 600 times, and the precursor's own deposition thousands of times.", "rates": "Harmonic transition-state theory, on the adsorbates' own modes less a saddle's lowest, with those under 50 cm⁻¹ raised to that, and ideal gases with their full entropy. There's no tunnelling, and equivalent paths count once. Diffusion and a molecule's landing in its adsorbed state are assumed to have no barrier. An atom joins or leaves a solid, with no barrier, as a bare adatom. On a flat face a lone one usually lies well above the solid, so the last ligand may leave more easily at a real step or island. A metal atom can also do so with one of the face's O, as at a kink, and in a further run with one halogen. Either can give etching, which may or may not be real. Where DFT's layers of a compound film's own elements, or of Al or Zn, gather into islands, atoms also pass straight between those and the solids, which can speed etching as well as growth, though a step's values are a lone adatom's. Other atoms first have to leave theirs.", "simulation": "Our own mean-field rate equations, with 15 sites a nm² and nothing fitted to measurements, ran from the clean face for up to 100 cycles. Residues can go on building up for thousands, so even a growth that isn't marked as still changing may later fall, or stop. By-products never return, one with a metal, Si or B but no C or H leaves no faster than its vapour pressure in that functional allows (where it isn't also a reactant, and the calculated solids and 100 Pa of O2 can make it up; RPBE's is often many powers of ten above the others', and can give false etching), and the face keeps its structure. In a cycle, residues stay on top and block the face, and a solid that their chemical potentials favour is only noted. The precursor was also run by itself, on the steps that all its cycles on this face share, and once more with its metal's carbides, nitrides, oxides and phosphides free to grow and one atomic layer of the film within reach. Any carbon of its own can also become graphite, with no barrier, in a third such run, and in no other. In those three its own O, and its N except on a nitride, are crowded as its other fragments are. No other solid has a surface of its own, so the model can miss the growth of an oxide that ends a real window. The cycles ended sooner only where they repeated exactly, or were very slow to integrate. Any others are marked as still changing if their deposit varied by over 5% plus 0.005 atoms a nm² in the last 30, unless they swing. A swing's mean can depend on the time steps. Bare foreign adatoms that are under 1e-20 a site name no solid, unless the face also holds islands of them, or bare carbon chains.", "crowding": "A fragment's binding weakens as in DFT's layers of it, or of one with the same two or more atoms other than H, and steeply beyond the densest, which a small cell can make too sharp for a large ligand. Any other, and NH3, is raised by the layer's spreading pressure times its van der Waals footprint, and if it's volatile by at most its binding. Any attraction in DFT's layers is left out, unless single atoms gather into islands. A gas with a calculated vapour pressure counts as volatile above 1e-4 Pa, a sharp switch that can itself start or stop the growth. Only this cycle's own layers lend their curves, so another cycle on this face may crowd the same fragment differently. A molecule that may lie on top of the layer takes almost no room, so one that evaporates slowly can pile up past a layer. A metal complex's saddle is raised as its reactants are, and any other by the mean of its two sides. There are no hydrogen bonds between unlike species, so NH3 and H2O are hindered too much. In 5678 of our rev-vdW-DF2 calculations of a fragment or a saddle in a layer of another, made after this rule was chosen, the mean rise was 0.52 eV, and 0.80 eV by this rule, whose mean error was 0.50 eV (77% of the rises' mean size). 40% of those layers were of O, CO, Cl or F, and 75% on pure metals. A full layer can jam, since a step's products need their whole size in it, which can give a false lack of growth. Growth can be very sensitive to those sizes: making one residue 7% smaller cut one cycle's a hundredfold, and giving fragments that differ only in H their own sizes, in place of one, moved some onsets by over 200 K, in several functionals alike. The model also assumes that H crowds only H, that bare metal atoms crowd only each other, that a co-reactant's own O, N, halogen, Si, B, Al or Zn species crowd only each other (but for O beside a halide or oxide precursor), and that all the rest crowd each other. In DFT's layers those groups do crowd each other. The assumption stands in for a real layer's defects and for reactions on top of it, so the groups' amounts can add up to more than a real face holds. One further run has a single group. Where a layer was calculated in two cells, and its lone fragment binds more strongly in the wider one than in the narrower, that gain is left out, as is any smaller repulsion."}, "checks_against_measurements": ["This model missed our pass mark against published processes (70% of each outcome right, and temperatures within 50 K, better than guessing their median and 75% in order). So did an earlier version, whose cases guided its changes. It ran at its own doses, on flat faces, and is fitted to no case, but wasn't built blind to any. Growth counted, self-limited or not, at any temperature that the paper tried, unless one foreign solid stayed favoured. The figures are rev-vdW-DF2's. Its new cases are too few for a pass. Of 6 processes that grew the metal, it grew it in 3, but all of those are just old cases with one more dose. In 6 that grew an oxide or a nitride, it grew no metal, but nothing else either. For 7 precursors, its temperatures of decomposition were a mean 219 K from the published ones (42% of the absolute temperature; +162 K with its sign), or 120 K (23%; +40 K) if their carbon can become graphite, against 85 K for guessing their median. Many of the published ones are only upper bounds, and one is disputed. On the old cases, which are no test of the changes, it grew the metal in 19 of the 24 that did (RPBE in 4, and rev-vdW-DF2 in 2 if every adsorbate crowds every other), and wrongly in 3 of the 11 that didn't. It was off by 78 K (16%; +58 K) in 18 lowest reported temperatures of growth, against 47 K for guessing, and by 267 K (50%; +255 K) in 8 of decomposition, or 126 K (24%; +37 K) with graphite, against 86 K. Temperatures outside 50 to 650 °C count as those ends, and without graphite 9 of the 15 precursors didn't decompose below 650 °C. Most of the processes that grew the metal burn the ligands of Ru, Rh or Ir, and none confirms the model's growth from a chloride, or of a silicide or an aluminide.", "The model also missed our pass mark on published processes for Co, Cu, Ni, Pt, W and four nitrides, with no silicide or aluminide among them. They were listed beforehand, but the model was then changed after runs on closely related cycles, and a few weren't calculated. In rev-vdW-DF2 it grew the metal in 13 of 15 that did (7 if every adsorbate crowds every other, and 4 in RPBE), though two of those were only a Cu precursor's own decomposition. The count stayed at 13 until more of nitrogen's steps were added, which made it 14, but that came after these results had been seen, so the gain is no test. It grew the metal in just 2 of 12 more that had been set aside as poorer tests. It grew a conducting nitride in 2 of 10 that did, and only from 450 °C. Of 28 that gave an oxide, another nitride or nothing, it wrongly grew the conductor in 11 (4 with that crowding), and nothing in 14. With O₂ or O₃ as the only co-reactant, all 12 processes of Co, Cu, Ni and W really gave oxides, but it gave the metal in 7. It was off by a mean 122 K (23% of the absolute temperature; +89 K with its sign) in 11 lowest reported temperatures of growth, most of all on the nitrides, against 79 K for guessing their median. In 11 temperatures of decomposition, many only bounds and none on Cu or Ni, it was off by 264 K (51%; +264 K), or 135 K (26%; +84 K) with graphite, against 66 K. Those figures count as 650 °C the 2 that didn't grow below that, and the 7 that didn't decompose (1 with graphite).", "Against the tabulated enthalpies of 26 whole reactions of 12 precursors (halides, carbonyls and RuO₄), for each molecule of precursor, the mean absolute error was 1.57 eV (47% of the mean size) in rev-vdW-DF2, 1.59 (47%) in r²SCAN+rVV10, 1.94 (57%) in optB88-vdW and 1.76 (52%) in RPBE. Every one was too far uphill in every method, so the methods' spread doesn't show this error. VASP repeated three of them in all but RPBE, and was a further 0.05 to 0.36 eV uphill (2% to 13% of the error). In rev-vdW-DF2, 93 differences between them of over 0.3 eV (5.1 on average) were 15% off, and 95% had the right sign. So rev-vdW-DF2 missed our pass mark (0.5 eV and 15%). For 3 that burn two precursors' ligands, the mean absolute error was 5.53 eV (8.9% of the mean size) in rev-vdW-DF2, 4.46 (7.1%) in r²SCAN+rVV10, 5.67 (9.1%) in optB88-vdW and 4.88 (7.8%) in RPBE. So rev-vdW-DF2 missed our pass mark (the same).", "Against 15 barriers of small molecules on Ru, Rh, Ir and NiAl, derived from measurements (three are those of functionals that match molecular beams, one of them RPBE), the mean absolute error was 0.41 eV (46% of the mean size) in rev-vdW-DF2, 0.50 (55%) in r²SCAN+rVV10, 0.35 (39%) in optB88-vdW and 0.16 (18%) in RPBE. On average rev-vdW-DF2 put the 7 from the gas 0.56 eV (77%) too low, the 5 splittings on the surface 0.29 eV (31%) too low and the 3 recombinations 0.28 eV (22%) too high. In rev-vdW-DF2, 29 differences between them of over 0.2 eV (0.87 on average) were 58% off, and 86% had the right sign. So rev-vdW-DF2 missed our pass mark (0.2 eV and 25%, with differences under 50% off and 85% right in sign). RPBE met it. Trends between faces are barely tested. No measured case had a halogen, a precursor or a large ligand, or was on Mo or a silicide.", "Against 9 binding energies of H, O and small molecules on Ru, Rh and Ir, derived from measurements, the mean absolute error was 0.33 eV (29% of the mean size) in rev-vdW-DF2, 0.49 (43%) in r²SCAN+rVV10, 0.33 (29%) in optB88-vdW and 0.29 (25%) in RPBE. In rev-vdW-DF2, all of them were too strong. RPBE's error is mostly that of NH₃ and two alkanes, which it binds too weakly or not at all. In rev-vdW-DF2, 7 differences between them of over 0.2 eV (0.61 on average) were 25% off, and 100% had the right sign. So rev-vdW-DF2 missed our pass mark (0.2 eV and 25%, with differences under 50% off and 85% right in sign). Trends between faces are barely tested. No measured case had a halogen, a precursor or a large ligand, or was on Mo or a compound."], "this_network": {"fragments": 68, "steps": {"with a saddle": 93, "with no saddle on their lowest proposed path": 4, "with an estimated top": 4}, "layers": 13}, "how_steps_are_given": "Each functional's list is the reaction energy and the barrier (electronic, in eV), and log10 of the rate constant per second at 200, 300 and 400 °C. All are for the bare face, and count from reactants that lie apart, so crowding changes them. A rate is the constant times each reactant's coverage, and a landing's is for one site at its dose's pressure. The bonds and the prefactor are rev-vdW-DF2's, and the prefactor goes with the electronic barrier at 300 °C. The lists of fastest steps rank only scissions, chosen transfers and desorption, and not additions or most other reverse steps, which may be faster.", "cycle": {"simulation": "rev-vdW-DF2's at 400 °C", "outcome": "self-limited growth", "its last cycle's balance for each Pt atom, to two figures, without traces but with side reactions, which an endless supply of gas can make huge": "Pt(CH3)3Cp(g) + 11 NH3(g) → Pt(s) + 7.9 HCN(g) + 19 H2(g) + 1.4 N2(g) + 0.13 CH4(g)", "route": "One closed route along that cycle's net flows, for one unit of Pt. Others run beside it, so its net reaction needn't be the balance.", "net": {"reaction": "Pt(CH3)3Cp(g) + 8 NH3(g) → Pt(s) + 8 HCN(g) + 15 H2(g)", "electronic energy, and free energy at 200, 300 and 400 °C with each gas at 1 bar, in eV": {"rev-vdW-DF2": [16.34, 4.44, 2.65, 0.82], "r²SCAN+rVV10": [18.42, 6.51, 4.72, 2.89], "optB88-vdW": [15.47, 3.57, 1.78, -0.05], "RPBE": [15.52, 3.62, 1.82, 0.0]}, "agreement": "The functionals agree on the sign at 300 °C, where they differ by up to 2.94 eV, or 107% of its mean size.", "by_other_methods": {"about": "Enthalpy at 298 K, partly from measurement. The gases and the solid's free atoms are in each method, in Gaussians, with rev-vdW-DF2's vibrations. The atoms condense by their elements' measured enthalpies of sublimation (CRC Handbook, 2000), and a compound forms from its elements in rev-vdW-DF2. It has no spin–orbit coupling, whose lowering of a heavy atom would put deposition further downhill. No rate or simulation uses it. Against the tabulated enthalpies of 12 reductions of gaseous halides and oxides by H₂, the mean absolute error was 0.46 eV (20% of the mean size) in ωB97M-V, 0.55 (23%) in ωB97M(2) and 0.35 (15%) in CCSD(T). So ωB97M-V missed our pass mark (0.5 eV and 15%). On the 26 reactions by which the slabs' methods were checked, the mean absolute error was 0.72 eV (21% of the mean size) in ωB97M-V, 0.85 (25%) in ωB97M(2) and 0.32 (9.4%) in CCSD(T). On the 3 that burn ligands, the mean absolute error was 1.68 eV (2.7% of the mean size) in ωB97M-V, 1.68 (2.7%) in ωB97M(2) and 0.32 (2.1%) in CCSD(T) (on the 1 that gave a value). No scored case had Rh or Ir.", "enthalpy_at_25_°C_eV": {"CCSD(T)": 12.34, "ωB97M-V": 13.14, "ωB97M(2)": 12.96}}}, "doses": [{"dose": "Pt(CH3)3Cp", "sum": "Pt(CH3)3Cp(g) + 4 N* → Pt(s) + CCHCHC* + 4 HCN(g) + 4 H2(g)", "steps": [{"step": "Pt(CH3)3Cp(g) → Pt(CH3)3(Cp)*", "rev-vdW-DF2": [-1.28, 0.0, 3.7, 3.6, 3.6], "r²SCAN+rVV10": [-1.66, 0.0, 3.7, 3.6, 3.6], "optB88-vdW": [-1.28, 0.0, 3.7, 3.6, 3.6], "RPBE": [0.25, 0.25, -4.5, -3.9, -3.4]}, {"step": "Pt(CH3)3(Cp)* → Pt(cyclo[CCHCHCHCH])(CH3)3* + H*", "rev-vdW-DF2": [-1.62, 0.56, 8.0, 8.9, 9.5], "r²SCAN+rVV10": [-1.93, 0.63, 7.3, 8.3, 9.0], "optB88-vdW": [-1.46, 0.52, 8.5, 9.3, 9.8], "RPBE": [-0.66, 0.57, 8.0, 8.8, 9.4], "bonds_at_the_saddle": "C–H 1.51 Å", "log10_prefactor": 13.8}, {"step": "Pt(cyclo[CCHCHCHCH])(CH3)3* → Pt(CH3)3* + cyclo[CCHCHCHCH]*", "rev-vdW-DF2": [-0.04, 0.33, 9.7, 10.3, 10.8], "r²SCAN+rVV10": [-0.11, 0.39, 9.1, 9.8, 10.4], "optB88-vdW": [-0.04, 0.21, 11.0, 11.4, 11.7], "RPBE": [-0.24, 0.08, 12.4, 12.5, 12.7], "bonds_at_the_saddle": "Pt–C 2.79 Å", "log10_prefactor": 13.3}, {"step": "cyclo[CCHCHCHCH]* → CHCHCHCHC*", "rev-vdW-DF2": [-0.52, 1.26, 0.5, 2.8, 4.4], "r²SCAN+rVV10": [-0.66, 1.33, -0.3, 2.1, 3.8], "optB88-vdW": [-0.46, 1.23, 0.7, 3.0, 4.5], "RPBE": [-0.45, 1.21, 1.0, 3.2, 4.7], "bonds_at_the_saddle": "C–C 2.04 Å", "log10_prefactor": 13.8}, {"step": "Pt(CH3)3* → Pt(CH3)2* + CH3*", "rev-vdW-DF2": [-0.18, 0.66, 6.1, 7.2, 8.0], "r²SCAN+rVV10": [-0.26, 0.62, 6.6, 7.6, 8.3], "optB88-vdW": [-0.16, 0.71, 5.6, 6.8, 7.7], "RPBE": [-0.17, 0.88, 3.8, 5.3, 6.4], "bonds_at_the_saddle": "Pt–C 2.17 Å", "log10_prefactor": 13.0}, {"step": "CHCHCHCHC* → CCHCHCHC* + H*", "rev-vdW-DF2": [-0.16, 0.6, 8.5, 9.4, 10.1], "r²SCAN+rVV10": [-0.11, 0.57, 8.8, 9.7, 10.3], "optB88-vdW": [-0.2, 0.63, 8.1, 9.1, 9.9], "RPBE": [-0.37, 0.58, 8.7, 9.6, 10.2], "bonds_at_the_saddle": "C–H 1.43 Å", "log10_prefactor": 14.7}, {"step": "CCHCHCHC* → CHCHCHC* + C*", "rev-vdW-DF2": [1.64, -4.7, -1.7, 0.4], "r²SCAN+rVV10": [0.42, 1.47, -2.9, -0.3, 1.6], "optB88-vdW": [0.72, 1.75, -5.9, -2.7, -0.4], "RPBE": [0.83, 1.87, -7.1, -3.7, -1.3], "bonds_at_the_saddle": "C–C 2.22 Å", "log10_prefactor": 12.7}, {"step": "CHCHCHC* → CCHCHC* + H*", "rev-vdW-DF2": [-0.17, 0.46, 9.1, 9.7, 10.2], "r²SCAN+rVV10": [-0.39, 0.29, 10.9, 11.2, 11.5], "optB88-vdW": [0.06, 0.71, 6.5, 7.6, 8.4], "RPBE": [0.11, 0.77, 5.8, 7.1, 7.9], "bonds_at_the_saddle": "C–H 1.51 Å", "log10_prefactor": 13.8}, {"step": "Pt(CH3)2* → Pt(CH3)* + CH3*", "note": "Its lowest proposed path had no saddle. Any further barrier is the height of a pose on that path over the lowest one.", "rev-vdW-DF2": [-0.04, 0.41, 8.5, 9.1, 9.6], "r²SCAN+rVV10": [-0.14, 0.34, 9.2, 9.8, 10.2], "optB88-vdW": [-0.01, 0.45, 8.0, 8.8, 9.3], "RPBE": [0.06, 0.61, 6.4, 7.4, 8.2], "log10_prefactor": 12.8}, {"step": "Pt(CH3)* → Pt* + CH3*", "note": "Its lowest proposed path had no saddle. Any further barrier is the height of a pose on that path over the lowest one.", "rev-vdW-DF2": [0.22, 5.6, 6.7, 7.5], "r²SCAN+rVV10": [0.2, 5.6, 6.8, 7.6], "optB88-vdW": [0.18, 5.6, 6.8, 7.5], "RPBE": [0.38, 0.86, 3.3, 4.8, 5.9], "log10_prefactor": 12.4}, {"step": "CH3* → CH2* + H*", "times": "3", "rev-vdW-DF2": [0.09, 0.7, 5.6, 6.7, 7.5], "r²SCAN+rVV10": [-0.02, 0.63, 6.4, 7.3, 8.0], "optB88-vdW": [0.22, 0.83, 4.2, 5.6, 6.5], "RPBE": [0.28, 0.88, 3.7, 5.2, 6.2], "bonds_at_the_saddle": "C–H 1.54 Å", "log10_prefactor": 12.9}, {"step": "CH2* → CH* + H*", "times": "3", "rev-vdW-DF2": [-0.62, 0.18, 12.1, 12.3, 12.4], "r²SCAN+rVV10": [-0.77, 0.08, 13.0, 13.1, 13.1], "optB88-vdW": [-0.5, 0.28, 11.0, 11.3, 11.6], "RPBE": [-0.52, 0.27, 11.2, 11.5, 11.7], "bonds_at_the_saddle": "C–H 1.35 Å", "log10_prefactor": 13.9}, {"step": "CH* → C* + H*", "times": "3", "rev-vdW-DF2": [0.46, 1.2, 1.6, 3.6, 5.1], "r²SCAN+rVV10": [0.29, 1.1, 2.6, 4.5, 5.8], "optB88-vdW": [0.55, 1.3, 0.5, 2.8, 4.4], "RPBE": [0.61, 1.36, -0.1, 2.2, 3.9], "bonds_at_the_saddle": "C–H 1.54 Å", "log10_prefactor": 14.2}, {"step": "C* + N* → CN*", "times": "4", "rev-vdW-DF2": [0.15, 1.71, -4.8, -1.7, 0.5], "r²SCAN+rVV10": [0.35, 1.79, -5.7, -2.4, -0.1], "optB88-vdW": [0.03, 1.73, -5.1, -1.9, 0.4], "RPBE": [-0.08, 1.77, -5.5, -2.2, 0.1], "bonds_at_the_saddle": "C–N 1.68 Å", "log10_prefactor": 13.3}, {"step": "CN* + H* → HCN*", "times": "4", "rev-vdW-DF2": [-0.1, 0.88, 3.5, 5.2, 6.4], "r²SCAN+rVV10": [0.1, 0.98, 2.4, 4.3, 5.6], "optB88-vdW": [-0.22, 0.86, 3.7, 5.4, 6.5], "RPBE": [-0.24, 0.85, 3.8, 5.4, 6.5], "bonds_at_the_saddle": "C–H 1.35 Å", "log10_prefactor": 12.9}, {"step": "HCN* → HCN(g)", "times": "4", "rev-vdW-DF2": [1.12, 1.12, 5.1, 7.1, 8.5], "r²SCAN+rVV10": [1.36, 1.36, 2.6, 5.0, 6.7], "optB88-vdW": [1.07, 1.07, 5.7, 7.6, 8.9], "RPBE": [0.47, 0.47, 12.1, 12.8, 13.1], "log10_prefactor": 17.0}, {"step": "2 H* → H2*, with no saddle by assumption", "times": "4", "note": "Many starts of H2* fell apart as they relaxed on the learned potential PET-MAD, so the simulation lets it split and rejoin with no saddle, beside any path that has one. DFT didn't test that.", "reaction_energy_eV": {"rev-vdW-DF2": 0.86, "r²SCAN+rVV10": 1.13, "optB88-vdW": 0.69, "RPBE": 0.65}}, {"step": "H2* → H2(g)", "times": "4", "rev-vdW-DF2": [0.06, 0.06, 11.6, 11.6, 11.5], "r²SCAN+rVV10": [0.08, 0.08, 11.4, 11.4, 11.3], "optB88-vdW": [0.07, 0.07, 11.5, 11.5, 11.4], "RPBE": [-0.04, 0.0, 12.7, 12.4, 12.3], "log10_prefactor": 12.1}, {"step": "Pt* → Pt(s)", "reaction_energy_eV": {"rev-vdW-DF2": -1.16, "r²SCAN+rVV10": -1.13, "optB88-vdW": -1.11, "RPBE": -1.03}}]}, {"dose": "NH3", "sum": "CCHCHC* + 8 NH3(g) → 4 HCN(g) + 11 H2(g) + 4 N*", "steps": [{"step": "CCHCHC* → CHCHC* + C*", "rev-vdW-DF2": [0.48, 1.83, -5.7, -2.4, 0.0], "r²SCAN+rVV10": [0.31, 1.87, -6.2, -2.8, -0.3], "optB88-vdW": [0.5, 1.83, -5.7, -2.4, 0.0], "RPBE": [0.54, 1.85, -6.0, -2.6, -0.2], "bonds_at_the_saddle": "C–C 2.19 Å", "log10_prefactor": 13.7}, {"step": "CHCHC* → C2H2* + C*", "rev-vdW-DF2": [-0.11, 1.31, -0.1, 2.3, 3.9], "r²SCAN+rVV10": [-0.22, 1.37, -0.7, 1.8, 3.5], "optB88-vdW": [-0.08, 1.28, 0.2, 2.5, 4.1], "RPBE": [-0.05, 1.3, 0.0, 2.3, 4.0], "bonds_at_the_saddle": "C–C 2.11 Å", "log10_prefactor": 13.8}, {"step": "C2H2* → 2 CH*", "note": "Its lowest proposed path had no saddle. Any further barrier is the height of a pose on that path over the lowest one.", "rev-vdW-DF2": [-0.65, 0.93, 3.4, 5.0, 6.2], "r²SCAN+rVV10": [-0.79, 0.89, 3.8, 5.3, 6.5], "optB88-vdW": [-0.61, 0.97, 3.0, 4.7, 5.9], "RPBE": [-0.66, 0.95, 3.2, 4.8, 6.0], "log10_prefactor": 13.2}, {"step": "NH3(g) → NH3*", "times": "8", "rev-vdW-DF2": [-1.19, 0.0, 5.3, 5.2, 5.2], "r²SCAN+rVV10": [-1.36, 0.0, 5.3, 5.2, 5.2], "optB88-vdW": [-1.17, 0.0, 5.3, 5.2, 5.2], "RPBE": [-0.62, 0.0, 5.3, 5.2, 5.2]}, {"step": "NH3* → NH2* + H*", "times": "8", "rev-vdW-DF2": [0.56, 1.38, -0.3, 2.0, 3.5], "r²SCAN+rVV10": [0.44, 1.41, -0.7, 1.6, 3.3], "optB88-vdW": [0.65, 1.38, -0.3, 1.9, 3.5], "RPBE": [0.75, 1.41, -0.6, 1.7, 3.3], "bonds_at_the_saddle": "N–H 1.88 Å", "log10_prefactor": 14.1}, {"step": "NH2* → NH* + H*", "times": "8", "rev-vdW-DF2": [-0.1, 1.15, 2.6, 4.5, 5.8], "r²SCAN+rVV10": [-0.23, 1.11, 3.1, 4.9, 6.1], "optB88-vdW": [-0.01, 1.23, 1.9, 3.9, 5.3], "RPBE": [0.03, 1.28, 1.2, 3.4, 4.9], "bonds_at_the_saddle": "N–H 1.42 Å", "log10_prefactor": 14.7}, {"step": "CH* → C* + H*", "times": "2", "values": "as above"}, {"step": "NH* → H* + N*", "times": "8", "rev-vdW-DF2": [0.35, 1.31, 1.0, 3.2, 4.7], "r²SCAN+rVV10": [0.29, 1.35, 0.5, 2.8, 4.4], "optB88-vdW": [0.41, 1.35, 0.5, 2.8, 4.4], "RPBE": [0.37, 1.31, 1.0, 3.2, 4.7], "bonds_at_the_saddle": "N–H 1.48 Å", "log10_prefactor": 14.7}, {"step": "C* + N* → CN*", "times": "4", "values": "as above"}, {"step": "CN* + H* → HCN*", "times": "4", "values": "as above"}, {"step": "HCN* → HCN(g)", "times": "4", "values": "as above"}, {"step": "2 H* → H2*, with no saddle by assumption", "times": "11", "values": "as above"}, {"step": "H2* → H2(g)", "times": "11", "values": "as above"}]}]}, "competing_reactions": {"fastest_steps_of_each_reactant_and_ligand": {"Pt(CH3)3(Cp)*": [{"step": "Pt(CH3)3(Cp)* → Pt(cyclo[CCHCHCHCH])(CH3)3* + H*", "values": "as above"}, {"step": "Pt(CH3)3(Cp)* → Pt(CH3)3* + (Cp)*", "note": "Its top isn't a converged saddle, but is held where a learned potential's was.", "rev-vdW-DF2": [-2.43, 0.56, 7.5, 8.5, 9.1], "r²SCAN+rVV10": [-2.7, 0.49, 8.2, 9.1, 9.6], "optB88-vdW": [-2.38, 0.6, 7.0, 8.1, 8.8], "RPBE": [-1.78, 0.92, 3.7, 5.3, 6.4], "log10_prefactor": 13.4}, {"step": "Pt(CH3)3(Cp)* + H* → Pt(CH3)3* + CpH*", "note": "Its top isn't a converged saddle, but is held where a learned potential's was.", "rev-vdW-DF2": [-2.26, 6.8, 8.1, 8.9], "r²SCAN+rVV10": [-2.42, 0.7, 6.6, 7.9, 8.8], "optB88-vdW": [-2.32, 0.7, 6.6, 7.9, 8.8], "RPBE": [-1.77, 0.79, 5.6, 7.0, 8.1], "log10_prefactor": 14.0}, {"step": "Pt(CH3)3(Cp)* → Pt(CH3)3Cp(g)", "rev-vdW-DF2": [1.28, 1.28, 4.8, 7.1, 8.7], "r²SCAN+rVV10": [1.66, 1.66, 0.8, 3.8, 5.8], "optB88-vdW": [1.28, 1.28, 4.8, 7.1, 8.7], "RPBE": [-0.25, 0.0, 13.0, 13.1, 13.1], "log10_prefactor": 18.4}], "NH3*": [{"step": "NH3* → NH3(g)", "rev-vdW-DF2": [1.19, 1.19, 3.8, 5.8, 7.1], "r²SCAN+rVV10": [1.36, 1.36, 2.0, 4.2, 5.8], "optB88-vdW": [1.17, 1.17, 4.1, 6.0, 7.3], "RPBE": [0.62, 0.62, 9.9, 10.8, 11.4], "log10_prefactor": 16.2}, {"step": "NH3* + NH* → 2 NH2*", "rev-vdW-DF2": [0.66, 1.1, 1.7, 3.4, 4.7], "r²SCAN+rVV10": [1.21, 0.5, 2.5, 3.9], "optB88-vdW": [0.66, 1.09, 1.8, 3.5, 4.8], "RPBE": [0.72, 1.06, 2.1, 3.8, 5.0], "bonds_at_the_saddle": "N–H 1.24 Å, H–N 1.34 Å", "log10_prefactor": 13.1}, {"step": "NH3* + N* → NH2* + NH*", "rev-vdW-DF2": [0.21, 1.18, 0.8, 2.7, 4.0], "r²SCAN+rVV10": [0.16, 1.27, -0.2, 1.9, 3.4], "optB88-vdW": [0.23, 1.16, 0.9, 2.8, 4.1], "RPBE": [0.38, 1.21, 0.4, 2.4, 3.8], "bonds_at_the_saddle": "N–H 1.17 Å, N–H 1.57 Å", "log10_prefactor": 13.0}, {"step": "NH3* → NH2* + H*", "values": "as above"}], "CH3*": [{"step": "CH3* → CH2* + H*", "values": "as above"}, {"step": "CH3* → CH3(g)", "rev-vdW-DF2": [2.28, 2.28, -7.2, -3.2, -0.5], "r²SCAN+rVV10": [2.24, 2.24, -6.8, -2.9, -0.2], "optB88-vdW": [2.25, 2.25, -6.9, -3.0, -0.3], "RPBE": [1.75, 1.75, -1.6, 1.4, 3.5], "log10_prefactor": 16.8}], "(Cp)*": [{"step": "(Cp)* → cyclo[CCHCHCHCH]* + H*", "rev-vdW-DF2": [0.78, 1.35, 0.6, 2.9, 4.5], "r²SCAN+rVV10": [0.66, 1.3, 1.1, 3.3, 4.9], "optB88-vdW": [0.89, 1.45, -0.5, 2.0, 3.7], "RPBE": [0.88, 1.46, -0.6, 1.9, 3.7], "bonds_at_the_saddle": "C–H 1.68 Å", "log10_prefactor": 14.7}, {"step": "(Cp)* → CHCHCHCHCH*", "rev-vdW-DF2": [0.36, 1.44, -1.4, 1.2, 3.0], "r²SCAN+rVV10": [0.25, 1.44, -1.5, 1.1, 3.0], "optB88-vdW": [0.42, 1.52, -2.2, 0.5, 2.4], "RPBE": [0.45, 1.54, -2.5, 0.3, 2.2], "bonds_at_the_saddle": "C–C 2.06 Å", "log10_prefactor": 13.8}]}, "the_precursor_alone": {"about": "One dose and purge of the precursor on the clean face at 400 °C, in rev-vdW-DF2's simulation.", "gases_given_off_less_taken_up_per_nm2": {"H2(g)": 9.4, "Pt(CH3)3Cp(g)": -2.0, "CH4(g)": 0.28}, "left_on_each_nm2": {"CCHCHC*": 3.2, "CCHCHCHC*": 0.57, "C*": 0.14}, "one_of_its_routes": "Pt(CH3)3Cp(g) → Pt(s) + CCHCHCHC* + 3/4 CCHCHC* + 19/4 H2(g)", "steps": [{"step": "Pt(CH3)3Cp(g) → Pt(CH3)3(Cp)*", "values": "as above"}, {"step": "Pt(CH3)3(Cp)* → Pt(cyclo[CCHCHCHCH])(CH3)3* + H*", "values": "as above"}, {"step": "Pt(cyclo[CCHCHCHCH])(CH3)3* → Pt(CH3)3* + cyclo[CCHCHCHCH]*", "values": "as above"}, {"step": "cyclo[CCHCHCHCH]* → CHCHCHCHC*", "values": "as above"}, {"step": "Pt(CH3)3* → Pt(CH3)2* + CH3*", "values": "as above"}, {"step": "CHCHCHCHC* → CCHCHCHC* + H*", "values": "as above"}, {"step": "Pt(CH3)2* → Pt(CH3)* + CH3*", "values": "as above"}, {"step": "Pt(CH3)* → Pt* + CH3*", "values": "as above"}, {"step": "CH3* → CH2* + H*", "times": "3", "values": "as above"}, {"step": "CH2* → CH* + H*", "times": "3", "values": "as above"}, {"step": "CH* → C* + H*", "times": "9/4", "values": "as above"}, {"step": "CH* + C* → CHC*", "times": "3/4", "rev-vdW-DF2": [0.85, 1.52, -3.2, -0.4, 1.6], "r²SCAN+rVV10": [1.0, 1.57, -3.8, -0.9, 1.2], "optB88-vdW": [0.84, 1.59, -4.0, -1.1, 1.0], "RPBE": [0.84, 1.65, -4.6, -1.5, 0.6], "bonds_at_the_saddle": "C–C 1.52 Å", "log10_prefactor": 13.0}, {"step": "CHC* + H* → C2H2*", "times": "3/4", "rev-vdW-DF2": [-0.66, 5.6, 6.9, 7.7], "r²SCAN+rVV10": [-0.5, 0.74, 4.6, 6.0, 7.0], "optB88-vdW": [-0.78, 0.61, 5.9, 7.1, 8.0], "RPBE": [-0.79, 0.6, 6.1, 7.2, 8.0], "bonds_at_the_saddle": "C–H 1.58 Å", "log10_prefactor": 12.5}, {"step": "C2H2* + C* → CHCHC*", "times": "3/4", "rev-vdW-DF2": [0.11, 1.41, -1.6, 1.0, 2.8], "r²SCAN+rVV10": [0.22, 1.59, -3.5, -0.6, 1.5], "optB88-vdW": [0.08, 1.36, -1.1, 1.4, 3.2], "RPBE": [0.05, 1.35, -0.9, 1.5, 3.3], "bonds_at_the_saddle": "C–C 2.11 Å", "log10_prefactor": 13.4}, {"step": "CHCHC* + C* → CCHCHC*", "times": "3/4", "rev-vdW-DF2": [-0.48, 1.35, -1.1, 1.4, 3.2], "r²SCAN+rVV10": [-0.31, 1.56, -3.3, -0.5, 1.5], "optB88-vdW": [-0.5, 1.33, -0.9, 1.5, 3.3], "RPBE": [-0.54, 1.31, -0.7, 1.7, 3.4], "bonds_at_the_saddle": "C–C 2.19 Å", "log10_prefactor": 13.3}, {"step": "2 H* → H2*, with no saddle by assumption", "times": "19/4", "values": "as above"}, {"step": "H2* → H2(g)", "times": "19/4", "values": "as above"}, {"step": "Pt* → Pt(s)", "values": "as above"}]}, "by_thermodynamics": {"about": "Each reactant's most favourable overall reaction by itself or with the film, whatever its rate, among the calculated solids and this network's gases, by rev-vdW-DF2's free energy at 300 °C.", "Pt(CH3)3Cp": {"reaction": "Pt(CH3)3Cp(g) → Pt(s) + 9/2 C(s) + 7/2 CH4(g)", "electronic energy, and free energy at 200, 300 and 400 °C with each gas at 1 bar, in eV": {"rev-vdW-DF2": [-4.91, -6.23, -6.48, -6.71], "r²SCAN+rVV10": [-5.05, -6.37, -6.62, -6.85], "optB88-vdW": [-4.97, -6.28, -6.53, -6.77], "RPBE": [-4.32, -5.64, -5.89, -6.12]}, "agreement": "The functionals agree on the sign at 300 °C, where they differ by up to 0.73 eV, or 11% of its mean size."}, "NH3": {"reaction": "NH3(g) → 3/2 H2(g) + 1/2 N2(g)", "electronic energy, and free energy at 200, 300 and 400 °C with each gas at 1 bar, in eV": {"rev-vdW-DF2": [0.84, -0.01, -0.12, -0.24], "r²SCAN+rVV10": [0.99, 0.14, 0.03, -0.09], "optB88-vdW": [0.77, -0.08, -0.19, -0.31], "RPBE": [0.8, -0.05, -0.16, -0.28]}, "agreement": "The functionals disagree on the sign at 300 °C, where they differ by up to 0.22 eV, or 176% of its mean size."}}, "decomposition_in_the_gas": {"method": "Single points in Gaussian bases in our DFT code, on PBE0-D3(BJ) structures, for the single steps that a search with the learned potential OrbMol-v2 found likeliest. Saddles have transition-state theory's rates, and bonds that break without one a ceiling, from rejoining at every collision. The rates are for 10 Pa of the vapour in 100 Pa of N2, and are forward ones alone, so less is lost where the products rejoin. Surfaces, chains and routes of several steps aren't counted, and can be far faster. Against 5 measured rates of silanes' and aluminium alkyls' eliminations at high pressure, the rates were off by a mean factor of 18.1 in ωB97M-V, 19.8 in PBE0-D3(BJ) and 86.0 in r²SCAN-D4. As free-energy barriers, in ωB97M-V, 8 differences between them of over 0.2 eV (0.68 on average) were 29% off, and 100% had the right sign. So ωB97M-V missed our pass mark (tenfold, with differences under 50% off and 85% right in sign). No transition metal's rate was checked, nor the slowing at low pressure. These rates aren't in the simulation.", "Pt(CH3)3Cp": {"fastest_at_400_°C": "Pt(CH3)3Cp → Pt(CH3)2Cp + CH3", "doubts": ["The total lacks Pt(CH3)3Cp → Pt(cyclo[CCHCHCHCH])(CH3)2 + CH4, which has no rate but may be faster."], "log10 of a ceiling on the calculated channels' forward rate per second at 200, 300 and 400 °C": {"ωB97M-V": [-4.9, -0.8, 2.1], "PBE0-D3(BJ)": [-4.5, -0.5, 2.4], "r²SCAN-D4": [-3.4, 0.5, 3.2], "ωB97M(2)": [-6.5, -2.1, 1.0], "CCSD(T)": [-6.0, -1.7, 1.3]}}, "NH3": {"fastest_at_400_°C": "NH3 → NH2 + H", "log10 of a ceiling on the calculated channels' forward rate per second at 200, 300 and 400 °C": {"ωB97M-V": [-38.2, -29.6, -23.6], "PBE0-D3(BJ)": [-36.8, -28.6, -22.7], "r²SCAN-D4": [-36.3, -28.1, -22.3], "ωB97M(2)": [-38.4, -29.8, -23.8], "CCSD(T)": [-37.9, -29.4, -23.5]}}}}, "simulated_growth": {"about": "Simulated every 25 °C. Growth is the metal's atoms a nm² in the last cycle, and counts from 0.15. It's unlimited, as in chemical vapour deposition, if it's over 30 or if a dose of the precursor by itself still deposits over a quarter as much after 200 to 1,900 s of it, on the shared steps, which lack any traps or routes that this cycle's add. That deposit may then still be changing, by tenfold or more. What one reactant deposits otherwise is named at about that share, and etching is a net loss of the metal. Such rates assume an endless supply of gas. Self-limited growth needn't be saturated, since the cycle may clear the residues that stop a reactant by itself. A window is where growth is self-limited, the metal's share of the deposit is within 9 at.% of the film's, the precursor doesn't go on depositing with its residues, and no foreign solid is named. One is named only if it's favoured at the end of every dose (in unlimited growth, of the precursor's), among the elements and the incomplete set of compounds, nearly all binary, that were calculated. The face also has to hold over one atom a nm² of each of its foreign elements, even if only in whole ligands, so a solid may be favoured within a window too. Of several, the one that gains most for each of its atoms is named, though another may be more stable. All four functionals put every checked deposition from a halide, a carbonyl or RuO4 too far uphill, by about half of its enthalpy's mean size, so a lack of growth, or etching, may be false even where they agree.", "doubt": "As the precursor lands, a ligand already lets go of much of its hold on the metal, so its binding includes that, and its first barriers aren't those of the whole molecule. Whether a search finds such a form is partly chance, and can make similar precursors' binding differ by over 2 eV. The precursor's carbon has no sink in the model's main runs, so any that stays shuts the face, and limits the growth by assumption. A lack of deposition by the precursor alone, or a window's upper end, is therefore no sign that it's stable. In the other limit, if its carbon can also become graphite with no barrier, which may be too easy, the precursor alone first goes on depositing at 425 °C in rev-vdW-DF2. Only bare C atoms and chains become graphite, so any other fragments can jam the face, and delay that by over 100 K. Whether rev-vdW-DF2 has a window rests on which adsorbates are assumed to crowd each other.", "rev-vdW-DF2": {"outcomes": {"50 to 350 °C": "no growth of Pt, with solid C favoured", "375 °C": "self-limited growth, with solid C favoured", "400 to 650 °C": "self-limited growth"}, "°C": [100, 150, 200, 250, 300, 350, 400], "Pt in a cycle": [0.0076, 0, 0, 0, 0, 0, 2.2], "Pt from the precursor alone, with no sink for its carbon": [0.0077, 0.011, 0.0077, 0, 0, 0, 0], "Pt from the precursor alone, if its residues can form solids, and its carbon graphite, with no barrier": [0.017, 0.027, 0.0063, 0, 0, 0.014, 0], "still_changing_in_the_last_cycle": "125 °C", "C left in broken ligands by its first dose": [4.6, 3.4, 5.6, 12, 15, 16, 16], "at_350_°C_where_the_cycles_give_no_growth": {"left_on_each_nm2": {"N*": 4.6, "CCHCHC*": 4.4}, "most_limiting_step": "None was confirmed. Making CCHCHCHC* → CHCHCHC* + C* ten times faster both ways raises the growth a few cycles later from 9.3e-05 to 0.00051, the most of 1 tried that pile up no residue, but that gain fades. Over the last 20 of 200 more cycles the mean growth is 5.9e-06 with that haste, and 2.5e-05 without. No other step was followed so long."}}, "r²SCAN+rVV10": {"outcomes": {"50 to 350 °C": "no growth of Pt, with solid C favoured", "375 to 650 °C": "self-limited growth"}, "°C": [100, 150, 200, 250, 300, 350, 400], "Pt in a cycle": [0, 0, 0, 0, 0, 0, 2.1], "Pt from the precursor alone, with no sink for its carbon": [0.013, 0, 0, 0, 0, 0, 0], "Pt from the precursor alone, if its residues can form solids, and its carbon graphite, with no barrier": [0.028, 0.099, 0.014, 0, 0.026, 0.011, 0], "still_changing_in_the_last_cycle": "100 °C", "C left in broken ligands by its first dose": [3.9, 4.2, 7.0, 13, 16, 16, 17], "at_350_°C_where_the_cycles_give_no_growth": {"left_on_each_nm2": {"N*": 5.4, "CCHCHC*": 4.5}, "most_limiting_step": "The face is still slowly filling with C, of which the doses remove less than they bring."}}, "optB88-vdW": {"outcomes": {"50 to 400 °C": "no growth of Pt, with solid C favoured", "425 to 650 °C": "self-limited growth"}, "°C": [100, 150, 200, 250, 300, 350, 400], "Pt in a cycle": [0.0077, 0, 0, 0, 0, 0, 0.067], "Pt from the precursor alone, with no sink for its carbon": [0.011, 0, 0, 0, 0, 0, 0.0087], "Pt from the precursor alone, if its residues can form solids, and its carbon graphite, with no barrier": [0.01, 0, 0.0058, 0.02, 0, 0, 0.0066], "C left in broken ligands by its first dose": [7.6, 4.7, 8.1, 14, 17, 16, 16], "at_400_°C_where_the_cycles_give_no_growth": {"left_on_each_nm2": {"CCHCHC*": 4.2, "N*": 3.4, "CCHCHCHC*": 0.11, "CN*": 0.054}, "most_limiting_step": "CCHCHCHC* → CHCHCHC* + C*, in the dose and purge of NH3. Its barrier on the bare face is 1.75 eV. Made ten times faster both ways, it raises the growth a few cycles later from 0.067 to 2.3, the most of 35 tried that pile up no residue. Over the last 20 of 200 more cycles the mean growth is 2.3 with that haste, and 0.067 without."}}, "RPBE": {"outcomes": {"50 to 650 °C": "no growth of Pt"}, "°C": [100, 150, 200, 250, 300, 350, 400], "Pt in a cycle": [0, 0, 0, 0, 0, 0, 0], "Pt from the precursor alone, with no sink for its carbon": [0, 0, 0, 0, 0, 0, 0], "Pt from the precursor alone, if its residues can form solids, and its carbon graphite, with no barrier": [0, 0, 0, 0, 0, 0, 0], "C left in broken ligands by its first dose": [0, 0, 0, 0, 0, 0, 0], "at_400_°C_where_the_cycles_give_no_growth": {"left_on_each_nm2": {"N*": 2.4}, "most_limiting_step": "Pt(CH3)3(Cp)* → Pt(cyclo[CCHCHCHCH])(CH3)3* + H*, in the dose and purge of Pt(CH3)3Cp. Its barrier on the bare face is 0.57 eV. Made ten times faster both ways, it raises the growth a few cycles later from 2.1e-06 to 2.1e-05, the most of 35 tried that pile up no residue. Over the last 20 of 200 more cycles the mean growth is 2.1e-05 with that haste, and 2.1e-06 without."}}, "rev-vdW-DF2, if every adsorbate crowds every other": {"50 to 425 °C": "no growth of Pt, with solid C favoured", "450 °C": "self-limited growth, with solid C favoured", "475 to 650 °C": "self-limited growth"}}, "one_simulated_cycle": {"about": "Cycle 4 of rev-vdW-DF2's simulation at 400 °C, on each nm². Only the largest amounts are given.", "doses": [{"dose": "Pt(CH3)3Cp", "gases_given_off_less_taken_up": {"H2(g)": 9.8, "HCN(g)": 3.3, "Pt(CH3)3Cp(g)": -2.2, "CH4(g)": 0.28}, "left_after_its_purge": {"CCHCHC*": 3.0, "C*": 0.49, "N*": 0.46, "CCHCHCHC*": 0.34}}, {"dose": "NH3", "gases_given_off_less_taken_up": {"H2(g)": 32, "NH3(g)": -24, "HCN(g)": 14, "N2(g)": 3.2}, "left_after_its_purge": {"N*": 3.8}}]}, "simulated_window_up_to_400_°C": {"rev-vdW-DF2": "400 °C", "r²SCAN+rVV10": "375 to 400 °C", "optB88-vdW": "none", "RPBE": "none", "agreement": "The functionals disagree on whether there is one.", "rev-vdW-DF2, if every adsorbate crowds every other": "none", "what the precursor's own deposition leaves of each window if its carbon can also become graphite with no barrier": {"rev-vdW-DF2": "400 °C", "r²SCAN+rVV10": "375 to 400 °C"}, "caveat": "Within rev-vdW-DF2's window, a long dose of the precursor by itself favours solid C. It might go on decomposing on that solid, which the model can't show, so a real window may end far lower.", "solids_within_a_cycle": "At 400 °C rev-vdW-DF2 favours solid C after Pt(CH3)3Cp, by 0.96 eV an atom. The model keeps such atoms on top, for another dose to remove, so a real film may be less pure, or that solid.", "self-limited growth, without the window's other conditions": {"rev-vdW-DF2": "375 to 400 °C", "r²SCAN+rVV10": "375 to 400 °C", "optB88-vdW": "none", "RPBE": "none"}}}